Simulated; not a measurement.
{"material": "Fm-3m CoSi₂(110) on Fm-3m YSe(100)", "family": "joints between two conductors", "design": {"substrate": "YSe", "film": "CoSi2", "fit": 1}, "method": "One abrupt interface between two stoichiometric slabs in vacuum, at 0 K, with the film strained to the substrate. Indices are on the axes of each space group's standard setting. Each crystal was relaxed beforehand in r²SCAN+rVV10 in VASP. The learned potential PET-MAD ranked its faces and endings, and with D3 chose the arrangement, and but for magnetic metals and some other magnets set the film's thinning and inner displacements and each slab's far face, which DFT holds as they are. r²SCAN+rVV10 in our DFT code (PAW, 480 eV, dipole correction) relaxed up to 6 Å on each side of the interface, and the same atoms of each slab alone, for up to three pairs of endings. The values are those of the pair with the highest work of separation less the cost of its two cuts, which is the potential's less what the bare slabs gain in DFT.", "check_against_measurements": {"summary": "The works were compared with published values for 30 pairs. The 6 pairs of solid elements, whose values rest on estimated surface energies, were 0.27 J/m² off (root mean square), but the 24 of a metal on a carbide, nitride or boride, mostly measured as liquid drops and then raised by 28% (the median by which the solid metals' calculated surface energies exceed their liquids' measured surface tensions), were 1.3 J/m² too high on average, and their differences hardly beat predicting none (1.15 against 1.26 J/m²). The work functions of 41 faces, nearly all of elements, were 0.31 eV off, and 0.11 eV too low on average. Works between other compounds, and the distance, are unchecked. About a fifth of the library was added after this comparison: most of its magnets, ordered alloys and semimetals, every crystal of over 24 atoms, and those with Pr, Nd or a noble gas.", "properties": {"work of separation": {"bar": "missed, with an error in a change of 1.18 J/m², against a bar of 0.45 and 1.44 for predicting no change", "least_change_taken_as_resolved": "1.45 J/m²"}, "contact potential": {"bar": "missed, with an error in a change of 0.41 eV, against a bar of 0.30 and 0.82 for predicting no change", "least_change_taken_as_resolved": "0.45 eV"}}}, "warnings": ["Nothing tests how far the two crystals would react in time, or whether this interface could be grown. Other faces, endings or oxygen contents can give very different values."], "substrate": {"formula": "YSe", "space_group": "Fm-3m", "lattice_lengths_A": [5.742, 5.742, 5.742], "face": "(100)", "cells_in_the_ending": 1, "outer_planes_before_relaxing": "YSe, YSe at 2.9 Å", "on_the_relaxed_bare_face": "each element's outermost atom lies at a depth of 0.0 Å for Se and 0.5 Å for Y", "bare_work_function_eV": 2.74}, "film": {"formula": "CoSi2", "space_group": "Fm-3m", "lattice_lengths_A": [5.308, 5.308, 5.308], "face": "(110)", "cells_in_the_ending": 1, "outer_planes_before_relaxing": "CoSi₂, CoSi₂ at 1.9 Å", "on_the_relaxed_bare_face": "each element's outermost atom lies at a depth of 0.0 Å for Co and 0.1 Å for Si", "note": "The lattice lengths are the unstrained crystal's, and the bare levels the strained film's.", "bare_work_function_eV": 5.01}, "fit": "5 cells of CoSi₂(110) on 6 of YSe(100), with [1-11] along [01-3], in 98.9 Å² and 165 atoms; the film is strained by +2.6% and −3.2% in the plane and +0.2% along its normal", "values": {"work_of_separation_J_per_m2": 1.86, "shortest_distance_across_A": 2.67, "contact_potential_eV": 2.26}, "standard_errors": {}, "definitions": {"work_of_separation_J_per_m2": "The energy to part the interface into two relaxed slabs, with the film still strained.", "shortest_distance_across_A": "The shortest distance between an atom of the substrate and one of the film.", "contact_potential_eV": "The film's work function less the substrate's, on the bare faces that join."}, "search": ["the learned potential PET-MAD, with D3's dispersion, relaxed 32 placings, and has a work of separation of 1.98 J/m² for this one", "YSe ends, before relaxing and in one cell of its face, in YSe, YSe at 2.9 Å", "CoSi₂ ends, before relaxing and in one cell of its face, in CoSi₂, CoSi₂ at 1.9 Å"], "other_endings": [], "bonding": "shortest distance across 2.67 Å (Co–Y, the film's atom first); contacts within 1.17 times their covalent radii and 0.7 Å of both atoms' shortest: Co–Y 6.1 per nm² at 2.67–3.47 Å, Si–Y 12.1 per nm² at 2.79–3.43 Å", "structure": {"cell_A": [[4.06, 8.12, 0.0], [-8.12, 8.12, 0.0], [0.0, 0.0, 40.32]], "symbols": "Y Se Y Se Y Se Y Se Y Se Y Se Y Se Y Se Y Se Y Se Y Se Y Se Y Se Y Se Y Se Y Se Y Se Y Se Y Se Y Se Y Se Y Se Y Se Y Se Y Se Y Se Y Se Y Se Y Se Y Se Co Si Si Co Si Si Co Si Si Co Si Si Co Si Si Co Si Si Co Si Si Co Si Si Co Si Si Co Si Si Co Si Si Co Si Si Co Si Si Co Si Si Co Si Si Co Si Si Co Si Si Co Si Si Co Si Si Co Si Si Co Si Si Co Si Si Co Si Si Co Si Si Co Si Si Co Si Si Co Si Si Co Si Si Co Si Si Co Si Si Co Si Si Co Si Si Co Si Si Co Si Si Co Si Si", "substrate_atoms": 60, "positions_from_the_learned_potential_A": [[-0.0, 12.18, 7.48], [-2.03, 6.09, 7.08], [-2.03, 6.08, 10.06], [-0.0, 12.18, 10.2], [-4.06, 4.06, 12.99], [-2.03, 6.09, 12.99], [-2.03, 6.09, 15.82], [-0.02, 12.19, 15.94], [-4.1, 4.11, 19.43], [-2.05, 6.09, 18.61], [-4.06, 8.12, 7.48], [-2.03, 10.15, 7.08], [-2.03, 10.14, 10.06], [-4.06, 8.12, 10.2], [-4.06, 8.12, 12.99], [-2.03, 10.15, 12.99], [-2.03, 10.13, 15.84], [-4.07, 8.12, 15.92], [-4.33, 7.91, 19.84], [-2.02, 10.04, 18.65], [-4.06, 12.18, 7.48], [-2.03, 14.21, 7.08], [-2.03, 14.2, 10.06], [-4.06, 12.18, 10.2], [-4.06, 12.18, 12.99], [-6.09, 6.09, 12.99], [-2.04, 14.22, 15.8], [-4.05, 12.17, 15.95], [-3.93, 12.01, 19.48], [-2.14, 14.18, 18.61], [-4.06, 16.24, 7.48], [-6.09, 10.15, 7.08], [-6.09, 10.14, 10.06], [-4.06, 16.23, 10.2], [0.0, 0.0, 12.99], [-6.09, 10.15, 12.99], [-6.09, 10.15, 15.85], [-0.01, 0.02, 15.95], [-0.12, 0.14, 19.5], [-6.09, 10.15, 18.73], [-0.0, 4.06, 7.48], [2.03, 6.09, 7.08], [2.03, 6.08, 10.06], [-0.0, 4.06, 10.2], [0.0, 4.06, 12.99], [2.03, 6.09, 12.99], [2.04, 6.09, 15.81], [0.01, 4.07, 15.94], [0.1, 4.2, 19.58], [2.1, 6.11, 18.63], [-0.0, 8.12, 7.48], [2.03, 10.15, 7.08], [2.03, 10.14, 10.06], [-0.0, 8.12, 10.2], [0.0, 8.12, 12.99], [-2.03, 2.03, 12.99], [-2.03, 2.06, 15.84], [0.02, 8.12, 15.93], [-0.05, 8.06, 19.49], [-2.05, 2.15, 18.67], [-3.49, 5.28, 33.24], [-1.66, 13.81, 33.16], [-6.94, 8.11, 33.17], [-6.33, 6.9, 31.33], [-5.33, 8.98, 31.37], [-4.07, 6.45, 31.37], [-3.49, 5.28, 29.5], [-1.67, 13.84, 29.46], [-6.92, 8.09, 29.46], [-6.32, 6.9, 27.61], [-5.32, 8.96, 27.61], [-4.08, 6.46, 27.61], [-3.47, 5.28, 25.73], [-1.66, 13.84, 25.75], [-6.92, 8.1, 25.76], [-6.31, 6.93, 23.91], [-5.32, 9.01, 23.81], [-4.06, 6.47, 23.85], [-3.52, 5.29, 21.93], [-5.74, 5.76, 21.99], [-6.85, 8.04, 22.01], [-5.92, 10.15, 33.24], [-0.04, 2.44, 33.16], [-1.25, 4.87, 33.17], [-0.64, 3.65, 31.33], [0.35, 5.73, 31.37], [-6.51, 11.32, 31.37], [-5.92, 10.15, 29.5], [-0.05, 2.47, 29.46], [-1.24, 4.84, 29.46], [-0.64, 3.65, 27.61], [0.36, 5.72, 27.61], [1.61, 3.22, 27.61], [-5.92, 10.15, 25.69], [-0.05, 2.46, 25.75], [-1.23, 4.83, 25.75], [-0.66, 3.64, 23.89], [0.35, 5.71, 23.86], [1.59, 3.18, 23.81], [-5.92, 10.16, 21.84], [-0.09, 2.46, 22.01], [-1.28, 4.84, 22.03], [-0.24, 6.9, 33.24], [-2.47, 7.31, 33.16], [-3.69, 9.74, 33.17], [-3.08, 8.53, 31.33], [-2.09, 10.6, 31.37], [-0.82, 8.08, 31.37], [-0.24, 6.9, 29.5], [-2.48, 7.34, 29.46], [-3.67, 9.71, 29.46], [-3.08, 8.53, 27.61], [-2.08, 10.59, 27.61], [-0.83, 8.09, 27.61], [-0.26, 6.9, 25.73], [-2.5, 7.35, 25.74], [-3.67, 9.72, 25.74], [-3.08, 8.55, 23.85], [-2.08, 10.61, 23.86], [-0.83, 8.07, 23.84], [-0.2, 6.87, 21.94], [-2.43, 7.33, 21.99], [-3.65, 9.8, 22.01], [-2.67, 11.77, 33.24], [-4.91, 12.18, 33.16], [2.0, 6.49, 33.17], [2.6, 5.28, 31.33], [3.6, 7.35, 31.37], [-3.26, 12.95, 31.37], [-2.67, 11.77, 29.5], [-4.92, 12.21, 29.46], [2.01, 6.47, 29.46], [2.61, 5.28, 27.61], [3.61, 7.34, 27.61], [-3.27, 12.96, 27.61], [-2.67, 11.78, 25.73], [-4.91, 12.19, 25.77], [1.99, 6.47, 25.75], [2.59, 5.25, 23.93], [3.62, 7.31, 23.88], [-3.26, 12.98, 23.87], [-2.68, 11.85, 21.97], [-4.97, 12.27, 22.07], [2.03, 6.44, 22.01], [3.01, 8.52, 33.24], [0.78, 8.94, 33.16], [-0.44, 11.36, 33.17], [0.17, 10.15, 31.33], [-2.9, 4.1, 31.37], [2.42, 9.7, 31.37], [3.01, 8.52, 29.5], [0.76, 8.96, 29.46], [-0.42, 11.34, 29.46], [0.17, 10.15, 27.61], [-2.89, 4.09, 27.61], [2.42, 9.71, 27.61], [3.01, 8.52, 25.74], [0.77, 8.94, 25.76], [-0.43, 11.35, 25.76], [0.17, 10.14, 23.92], [-2.91, 4.11, 23.84], [2.43, 9.69, 23.87], [3.04, 8.46, 22.0], [0.8, 8.96, 22.1], [-0.44, 11.28, 22.07]], "relaxed_positions_A": [[-0.0, 12.18, 7.48], [-2.03, 6.09, 7.08], [-2.03, 6.08, 10.06], [-0.0, 12.18, 10.2], [-4.06, 4.06, 12.99], [-2.03, 6.09, 12.99], [-2.05, 6.09, 15.89], [-0.03, 12.17, 15.94], [-4.2, 4.1, 19.44], [-2.08, 6.09, 18.66], [-4.06, 8.12, 7.48], [-2.03, 10.15, 7.08], [-2.03, 10.14, 10.06], [-4.06, 8.12, 10.2], [-4.06, 8.12, 12.99], [-2.03, 10.15, 12.99], [-2.05, 10.14, 15.9], [-4.08, 8.11, 15.92], [-4.29, 7.93, 19.79], [-2.06, 9.98, 18.69], [-4.06, 12.18, 7.48], [-2.03, 14.21, 7.08], [-2.03, 14.2, 10.06], [-4.06, 12.18, 10.2], [-4.06, 12.18, 12.99], [-6.09, 6.09, 12.99], [-2.05, 14.21, 15.85], [-4.07, 12.16, 15.94], [-3.96, 12.01, 19.46], [-2.18, 14.2, 18.64], [-4.06, 16.24, 7.48], [-6.09, 10.15, 7.08], [-6.09, 10.14, 10.06], [-4.06, 16.23, 10.2], [0.0, 0.0, 12.99], [-6.09, 10.15, 12.99], [-6.1, 10.15, 15.9], [-0.01, 0.01, 15.94], [-0.11, 0.11, 19.5], [-6.11, 10.14, 18.77], [-0.0, 4.06, 7.48], [2.03, 6.09, 7.08], [2.03, 6.08, 10.06], [-0.0, 4.06, 10.2], [0.0, 4.06, 12.99], [2.03, 6.09, 12.99], [2.03, 6.09, 15.86], [-0.0, 4.06, 15.95], [0.07, 4.17, 19.59], [2.08, 6.08, 18.65], [-0.0, 8.12, 7.48], [2.03, 10.15, 7.08], [2.03, 10.14, 10.06], [-0.0, 8.12, 10.2], [0.0, 8.12, 12.99], [-2.03, 2.03, 12.99], [-2.04, 2.04, 15.9], [-0.0, 8.12, 15.94], [-0.01, 8.04, 19.48], [-2.06, 2.14, 18.71], [-3.47, 5.28, 33.28], [-1.64, 13.82, 33.2], [-6.92, 8.12, 33.21], [-6.31, 6.91, 31.37], [-5.32, 8.98, 31.41], [-4.05, 6.46, 31.41], [-3.47, 5.28, 29.54], [-1.65, 13.84, 29.5], [-6.9, 8.1, 29.5], [-6.31, 6.91, 27.65], [-5.31, 8.97, 27.65], [-4.06, 6.47, 27.65], [-3.46, 5.29, 25.76], [-1.65, 13.85, 25.76], [-6.88, 8.09, 25.76], [-6.28, 6.92, 23.88], [-5.31, 9.01, 23.81], [-4.04, 6.48, 23.87], [-3.48, 5.31, 21.92], [-5.69, 5.76, 21.98], [-6.82, 8.05, 22.01], [-5.9, 10.16, 33.28], [-0.02, 2.45, 33.2], [-1.23, 4.87, 33.21], [-0.63, 3.66, 31.37], [0.37, 5.74, 31.41], [-6.49, 11.33, 31.41], [-5.9, 10.16, 29.54], [-0.03, 2.48, 29.5], [-1.22, 4.85, 29.5], [-0.62, 3.66, 27.65], [0.38, 5.72, 27.65], [1.63, 3.22, 27.65], [-5.9, 10.16, 25.72], [-0.03, 2.47, 25.78], [-1.22, 4.84, 25.77], [-0.63, 3.65, 23.91], [0.37, 5.71, 23.9], [1.62, 3.19, 23.82], [-5.89, 10.17, 21.8], [-0.07, 2.47, 22.02], [-1.24, 4.84, 22.08], [-0.22, 6.91, 33.28], [-2.45, 7.32, 33.2], [-3.67, 9.75, 33.21], [-3.06, 8.53, 31.37], [-2.07, 10.61, 31.41], [-0.81, 8.08, 31.41], [-0.22, 6.91, 29.54], [-2.47, 7.35, 29.5], [-3.65, 9.72, 29.5], [-3.06, 8.53, 27.65], [-2.06, 10.6, 27.65], [-0.81, 8.1, 27.65], [-0.23, 6.91, 25.77], [-2.47, 7.36, 25.76], [-3.65, 9.73, 25.77], [-3.06, 8.56, 23.9], [-2.06, 10.61, 23.87], [-0.81, 8.09, 23.87], [-0.2, 6.88, 21.97], [-2.44, 7.39, 22.02], [-3.61, 9.76, 22.03], [-2.66, 11.78, 33.28], [-4.89, 12.19, 33.2], [2.02, 6.5, 33.21], [2.62, 5.29, 31.37], [3.62, 7.36, 31.41], [-3.24, 12.96, 31.41], [-2.66, 11.78, 29.54], [-4.9, 12.22, 29.5], [2.03, 6.47, 29.5], [2.63, 5.29, 27.65], [3.63, 7.35, 27.65], [-3.25, 12.97, 27.65], [-2.66, 11.79, 25.76], [-4.91, 12.21, 25.77], [2.03, 6.47, 25.77], [2.62, 5.27, 23.91], [3.65, 7.32, 23.89], [-3.24, 12.98, 23.88], [-2.64, 11.85, 21.96], [-4.94, 12.27, 22.07], [2.03, 6.46, 22.02], [3.03, 8.53, 33.28], [0.79, 8.94, 33.2], [-0.42, 11.37, 33.21], [0.19, 10.16, 31.37], [-2.88, 4.11, 31.41], [2.44, 9.71, 31.41], [3.03, 8.53, 29.54], [0.78, 8.97, 29.5], [-0.41, 11.34, 29.5], [0.19, 10.16, 27.65], [-2.87, 4.1, 27.65], [2.44, 9.72, 27.65], [3.04, 8.53, 25.76], [0.79, 8.96, 25.78], [-0.4, 11.35, 25.78], [0.19, 10.16, 23.93], [-2.88, 4.11, 23.87], [2.45, 9.72, 23.88], [3.05, 8.47, 22.0], [0.8, 8.97, 22.1], [-0.39, 11.3, 22.09]], "largest_force_eV_per_A": 0.035}, "run_times": ["structure search with the learned potential PET-MAD and D3 (165 atoms): 315 s on 16 vCPUs (AMD EPYC).", "r²SCAN+rVV10 relaxation of a slab in our DFT code, 3 runs (60 to 165 atoms): 114 to 495 s each on 16 vCPUs (Intel Xeon).", "r²SCAN+rVV10 single point of a slab in our DFT code, 3 runs (60 to 165 atoms): 66 to 435 s each on 16 vCPUs (Intel Xeon)."]}